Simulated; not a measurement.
{"formula": "Sr3TiRuO7", "space_group": "I4mm", "property": "Bader charges", "method": {"name": "r²SCAN, with Bader's analysis of the density", "program": "our DFT code", "known_error": "In our tests on over 100 crystals, our DFT code's and VASP's mean charges of an element differed by 0.01 e in the median, and by about 0.3 e at most, in perchlorates, where our DFT code's match a calculation with all the electrons."}, "notes": ["Sites are numbered by element in the order of the structure's list, and are given only where an element's atoms differ by 0.05 e or more.", "A Bader charge is not an oxidation state: in a salt it's usually smaller, and in an alloy it also counts how the atoms share the space.", "Our own script averages the atoms' charges, and gives any maximum of the density on a bond between two like atoms of a non-metal or metalloid to those atoms.", "Electrons between the atoms, as in an electride, count as an atom's unless the density has a maximum there.", "The remaining notes are on the crystal's structure and ground state.", "Without a U, r²SCAN can turn an insulating oxide or halide with moments into a metal.", "r²SCAN can give a metal moments that are too large, or that the real one lacks, and can choose the wrong order."], "caution": "The crystal's structure or ground state is in some doubt; see the notes after the results.", "values": {"mean_charges_e": {"Sr": 1.61, "Ti": 2.31, "Ru": 1.85, "O": -1.28}, "charges_of_unlike_sites_e": {"O1": -1.4, "O2": -1.27, "O3": -1.33, "O4": -1.34, "O5": -1.17}, "mean_basin_volumes_Å3": {"Sr": 16.1, "Ti": 6.7, "Ru": 10.1, "O": 13.0}}, "structure": {"cell": {"a": 3.906, "c": 20.438}, "sites": [["Sr", "2a", 0, 0, 0], ["Sr", "2a", 0, 0, 0.1831], ["Sr", "2a", 0, 0, 0.3695], ["Ti", "2a", 0, 0, 0.5864], ["Ru", "2a", 0, 0, 0.7816], ["O", "2a", 0, 0, 0.491], ["O", "2a", 0, 0, 0.6829], ["O", "2a", 0, 0, 0.8806], ["O", "4b", 0, 0.5, 0.0878], ["O", "4b", 0, 0.5, 0.2806]], "relaxed_in": "r²SCAN", "starting_structure": "a calculated one from the Materials Project"}, "ground_state": {"method": "r²SCAN", "program": "our DFT code", "energy_above_hull_meV_per_atom": 6, "magnetic_order": "ferromagnetic", "kind_of_order_is_decided_in_this_method": false}, "notes_on_the_results": {"notes": ["The remaining notes are on the crystal's structure and ground state.", "The magnetic order is undecided, since the lowest states are too close to rank with confidence.", "The Ru ions lie on a symmetry axis and, by a rough count from the net moment, may have their d level partly filled, and no run started from a Jahn–Teller distortion that alternates from ion to ion. So r²SCAN could have missed a gap that needs such a distortion, or an order of the orbitals or charges.", "The ground state leaves out spin–orbit coupling, which is strong on Ru, and can change or remove the moments, and with them the order and any gap."]}, "run_times": {"this_property": ["Our DFT code, r²SCAN single point with Bader charges (12 atoms, 1,600 k-points, spin-polarised): 64 s on 16 vCPUs (AMD EPYC)."]}}